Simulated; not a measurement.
{"formula": "VSbSe4", "space_group": "C2/m", "property": "band gap and magnetic moments under pressure", "method": {"name": "r²SCAN+rVV10, from cells of slightly less and more volume with the shape and atoms relaxed, at 0 K", "program": "dft", "known_error": "In our tests of r²SCAN on nine mostly stiff crystals without moments, the gap's dE/d ln V was on average 1.0 eV from the measured one and its dE/dP 7 meV per GPa, though a soft crystal's error per GPa can be many times that, and those tests say nothing of a magnet's slopes."}, "notes": ["Its molecules, chains or layers are only weakly bound to one another, so the modulus, and any slope per GPa, is rough.", "The remaining notes are on the crystal's structure and ground state.", "The ground state's two gaps alone don't show whether spin–orbit coupling has inverted the bands.", "r²SCAN+rVV10 can choose the wrong magnetic order, or give one to a crystal that really has none."], "caution": "Some of these results are doubtful; see the notes after them.", "values": {"gap_slope_with_pressure_meV_per_GPa": -176, "gap_slope_with_log_volume_eV": 4.9, "least_direct_gap_slope_with_log_volume_eV": 4.47, "log_moment_slope_with_log_volume": 0.24, "hydrostatic_bulk_modulus_GPa": 27.8}, "structure": {"cell": {"a": 12.345, "b": 3.654, "c": 6.561, "beta": 98.95}, "sites": [["V", "2a", 0, 0, 0], ["Sb", "2d", 0, 0.5, 0.5], ["Se", "4i", 0.1262, 0, 0.3465], ["Se", "4i", 0.3808, 0, 0.1223]], "relaxed_in": "r²SCAN+rVV10", "starting_structure": "a calculated one from the Alexandria database"}, "ground_state": {"method": "r²SCAN+rVV10", "program": "dft", "energy_above_hull_meV_per_atom": 14, "band_gap_eV": 0.26, "band_gap_with_spin_orbit_eV": 0.15, "magnetic_order": "antiferromagnetic"}, "notes_on_the_results": {"notes": ["With 1% less and more volume (steps of 0.01 in ln V), and the shape and atoms relaxed, in the same magnetic order, the pressure changes by +0.29 and −0.26 GPa, which is a bulk modulus of 27.8 GPa. Each 1% of volume changes a by 0.76%, b by 0.15% and c by 0.08%, and the angles too.", "The r²SCAN+rVV10 gap changes by −49 meV when squeezed and by +49 meV when stretched, so dE/d ln V is 4.90 eV and dE/dP is −176.3 meV per GPa.", "The least direct gap changes by −45 meV when squeezed and by +44 meV when stretched, so its dE/d ln V is 4.47 eV and its dE/dP is −160.7 meV per GPa.", "The integral of the spin density's size, which is 0.38 μB per atom, changes by −0.24% when squeezed and by +0.23% when stretched, so d ln m/d ln V is 0.24.", "Spin–orbit coupling may invert the bands, and these values, which leave it out, could then be far off.", "The remaining notes are on the crystal's structure and ground state.", "Calculated moments can open a gap as narrow as this crystal's in one that is really a metal, as r²SCAN's do in TaSe₂, though a real gap may also be wider."]}, "run_times": {"this_property": ["r²SCAN+rVV10 relaxation in a fixed cell, 9 runs (12 atoms, 150 k-points, spin-polarised): from 21 s (1 step) to 45 s (4 steps) on 16 vCPUs (AMD EPYC), summing to 5.0 min.", "r²SCAN+rVV10 single point with band energies, 2 runs (12 atoms, 150 k-points, bands at 245 k-points, spin-polarised): 32 to 39 s each on 16 vCPUs (AMD EPYC).", "Together these used 99 vCPU-minutes."]}}